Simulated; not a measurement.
{"formula": "LiSr2TcN4", "space_group": "P2_1/m", "property": "electric field gradients and quadrupole couplings", "method": {"name": "r²SCAN", "program": "dft", "known_error": "In our tests on 74 crystals, 83 quadrupole couplings of various elements lay typically 10% from the measured ones, and within 25% four times in five, though small ones can be far off."}, "notes": ["The gradients are for atoms at rest. Vzz is the tensor's principal value of largest size. A coupling is the size of eQVzz/h, for the isotope's tabulated quadrupole moment Q (Stone, IAEA, INDC(NDS)-0833, 2021). A site's number counts its element's sites in the structure's order.", "The remaining notes are on the crystal's structure and ground state.", "The gap in r²SCAN is typically 20 to 30% too narrow, by our tests."], "caution": "Some of these results are doubtful; see the notes after them.", "values": {"sites": {"Li": {"Vzz_1e21_V_per_m2": 0.056, "asymmetry": 0.29, "isotope": "7Li", "quadrupole_coupling_size_MHz": 0.054, "highest_NQR_line_MHz": 0.028}, "Sr1": {"Vzz_1e21_V_per_m2": -4.5, "asymmetry": 0.77, "isotope": "87Sr", "quadrupole_coupling_size_MHz": 33.2, "highest_NQR_line_MHz": 5.26}, "Sr2": {"Vzz_1e21_V_per_m2": -4.8, "asymmetry": 0.39, "isotope": "87Sr", "quadrupole_coupling_size_MHz": 35.4, "highest_NQR_line_MHz": 5.83}, "Tc": {"Vzz_1e21_V_per_m2": -3.05, "asymmetry": 0.84, "isotope": "99Tc", "quadrupole_coupling_size_MHz": 9.53, "highest_NQR_line_MHz": 1.49}, "N1": {"Vzz_1e21_V_per_m2": -0.36, "asymmetry": 0.79, "Vzz_axis": "towards a neighbouring Tc", "isotope": "14N", "quadrupole_coupling_size_MHz": 0.176, "highest_NQR_line_MHz": 0.167}, "N2": {"Vzz_1e21_V_per_m2": -0.81, "asymmetry": 0.88, "Vzz_axis": "at 80° to its shortest bond (to Tc)", "isotope": "14N", "quadrupole_coupling_size_MHz": 0.4, "highest_NQR_line_MHz": 0.387}, "N3": {"Vzz_1e21_V_per_m2": 0.91, "asymmetry": 0.6, "Vzz_axis": "at 76° to its shortest bond (to Tc)", "isotope": "14N", "quadrupole_coupling_size_MHz": 0.451, "highest_NQR_line_MHz": 0.406}}}, "structure": {"cell": {"a": 6.14, "b": 5.811, "c": 6.879, "beta": 106.35}, "sites": [["Li", "2e", 0.193, 0.25, 0.3102], ["Sr", "2e", 0.721, 0.25, 0.4327], ["Sr", "2e", 0.76, 0.25, 0.9433], ["Tc", "2e", 0.2157, 0.25, 0.7977], ["N", "2e", 0.3791, 0.25, 0.0605], ["N", "2e", 0.3989, 0.25, 0.6288], ["N", "4f", 0.0293, 0.0055, 0.7477]], "relaxed_in": "r²SCAN", "starting_structure": "a guess, made by putting other elements into another crystal's structure, and relaxing or resizing it with learned potentials"}, "ground_state": {"method": "r²SCAN", "program": "dft", "energy_above_hull_meV_per_atom": 0, "magnetic_order": "none"}, "notes_on_the_results": {"notes": ["By Löwdin's projections, N1's p orbital along the axis of Vzz holds 1.32 electrons, and the two across it 1.39 each on average; N2's p orbital along the axis of Vzz holds 1.44 electrons, and the two across it 1.36 each on average; N3's p orbital along the axis of Vzz holds 1.38 electrons, and the two across it 1.38 each on average. These counts move charge from anions to cations, so they compare only between sites with like neighbours, and to about 0.03 electron. In our tests an imbalance of under 0.2 electron followed the gradient poorly.", "Where the asymmetry is near 1, Vzz's sign and axis say little."]}, "run_times": {"this_property": ["r²SCAN single point with electric field gradients (16 atoms, 160 k-points): 11 s on 16 vCPUs (Intel Xeon).", "r²SCAN single point (16 atoms, 160 k-points): 13 s on 16 vCPUs (Intel Xeon).", "Together these used 6.4 vCPU-minutes."]}}